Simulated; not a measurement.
{"formula": "Ba2Mg4AuGe3", "space_group": "P-4m2", "property": "electric field gradients and quadrupole couplings", "method": {"name": "r²SCAN", "program": "dft", "known_error": "These runs use's own PAW data, which differ from the ground state's."}, "notes": ["The gradients are for atoms at rest. Vzz is the tensor's principal value of largest size. A coupling is the size of eQVzz/h, for the isotope's tabulated quadrupole moment Q (Stone, IAEA, INDC(NDS)-0833, 2021). A site's number counts its element's sites in the structure's order.", "Spin–orbit coupling is left out, which can move the gradients at and beside Au. In our tests it moved some heavy elements' by next to nothing, and Bi's in Bi₂Se₃ by over half."], "structure": {"cell": {"a": 4.78, "c": 10.917}, "sites": [["Ba", "2g", 0, 0.5, 0.2564], ["Mg", "1a", 0, 0, 0], ["Mg", "1b", 0.5, 0.5, 0], ["Mg", "2g", 0, 0.5, 0.6188], ["Au", "1c", 0.5, 0.5, 0.5], ["Ge", "1d", 0, 0, 0.5], ["Ge", "2g", 0, 0.5, 0.8651]], "relaxed_in": "r²SCAN", "starting_structure": "a calculated one from the Alexandria database"}, "values": {"sites": {"Ba": {"Vzz_1e21_V_per_m2": -3.84, "asymmetry": 0.58, "isotope": "137Ba", "quadrupole_coupling_size_MHz": 21.9, "highest_NQR_line_MHz": 11.6}, "Mg1": {"Vzz_1e21_V_per_m2": 0.17, "asymmetry": 0.0, "isotope": "25Mg", "quadrupole_coupling_size_MHz": 0.822, "highest_NQR_line_MHz": 0.247}, "Mg2": {"Vzz_1e21_V_per_m2": 0.33, "asymmetry": 0.0, "isotope": "25Mg", "quadrupole_coupling_size_MHz": 1.57, "highest_NQR_line_MHz": 0.47}, "Mg3": {"Vzz_1e21_V_per_m2": 1.18, "asymmetry": 0.52, "isotope": "25Mg", "quadrupole_coupling_size_MHz": 5.7, "highest_NQR_line_MHz": 1.63}, "Au": {"Vzz_1e21_V_per_m2": 34.4, "asymmetry": 0.0, "Vzz_axis": "along c", "isotope": "197Au", "quadrupole_coupling_size_MHz": 455, "highest_NQR_line_MHz": 228}, "Ge1": {"Vzz_1e21_V_per_m2": -16.0, "asymmetry": 0.0, "isotope": "73Ge", "quadrupole_coupling_size_MHz": 75.8, "highest_NQR_line_MHz": 12.6}, "Ge2": {"Vzz_1e21_V_per_m2": -1.86, "asymmetry": 0.51, "isotope": "73Ge", "quadrupole_coupling_size_MHz": 8.81, "highest_NQR_line_MHz": 1.44}}}, "ground_state": {"method": "r²SCAN", "program": "dft", "energy_above_hull_meV_per_atom": 38, "magnetic_order": "none"}, "notes_on_the_results": {"notes": ["By Löwdin's projections in the DFT code, Au's d orbitals hold 9.79 electrons, and dxy + dx²−y² − (dxz + dyz)/2 − dz² is 0.00, with z along the axis of Vzz. These counts move charge from anions to cations, so they compare only between sites with like neighbours, and to about 0.03 electron. A positive imbalance makes Vzz more positive, but uneven p orbitals, which aren't counted, often outweigh it.", "The gradient at Au is less sure than the known error says. Those of linear gold(I) were 11 to 38% too small, and those of square-planar gold(III) up to 1.9 mm/s off, most of all where the measured one is near zero.", "At Ba, Mg1, Mg2, Mg3, Ge1 and Ge2, a coarser mesh of k-points may change the gradient by up to a quarter, or by 0.04 × 10²¹ V/m² where it is small."]}, "run_times": {"this_property": ["r²SCAN single point with electric field gradients (10 atoms, 1,620 k-points): 3.4 min on 4 vCPUs (Intel Xeon).", "r²SCAN single point with electric field gradients on a coarser k-mesh as a check (10 atoms, 768 k-points): 28 s on 4 vCPUs (Intel Xeon).", "r²SCAN single point (10 atoms, 384 k-points): 38 s on 4 vCPUs (AMD EPYC).", "Together these used 18 vCPU-minutes."]}}